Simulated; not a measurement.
{"formula": "Tl4Mg3SnF12", "space_group": "Im-3m", "property": "Bader charges", "method": {"name": "r²SCAN, with Bader's analysis of the density", "program": "our DFT code", "known_error": "In our tests on over 100 crystals, our DFT code's and VASP's mean charges of an element differed by 0.01 e in the median, and by about 0.3 e at most, in perchlorates, where our DFT code's match a calculation with all the electrons."}, "notes": ["A Bader charge is not an oxidation state: in a salt it's usually smaller, and in an alloy it also counts how the atoms share the space.", "Our own script averages the atoms' charges, and gives any maximum of the density on a bond between two like atoms of a non-metal or metalloid to those atoms.", "The values leave out spin–orbit coupling.", "The remaining notes are on the crystal's structure and ground state.", "Without spin–orbit coupling, the gap in r²SCAN of a halide of Tl or Pb is typically about 10% too narrow.", "With spin–orbit coupling a gap in r²SCAN is usually too narrow, so it needn't be nearer the real one than the gap without."], "values": {"mean_charges_e": {"Tl": 0.87, "Mg": 1.8, "Sn": 1.69, "F": -0.88}, "mean_basin_volumes_Å3": {"Tl": 25.6, "Mg": 4.7, "Sn": 16.5, "F": 14.1}}, "structure": {"cell": {"a": 8.453}, "sites": [["Tl", "8c", 0.25, 0.25, 0.25], ["Mg", "6b", 0, 0.5, 0.5], ["Sn", "2a", 0, 0, 0], ["F", "12d", 0.25, 0, 0.5], ["F", "12e", 0.2739, 0, 0]], "relaxed_in": "r²SCAN", "starting_structure": "a calculated one from the Alexandria database"}, "ground_state": {"method": "r²SCAN", "program": "our DFT code", "energy_above_hull_meV_per_atom": 55, "magnetic_order": "none"}, "run_times": {"this_property": ["Our DFT code, r²SCAN single point with Bader charges (20 atoms, 5×5×5 k-mesh): 11 s on 4 vCPUs (Intel Xeon)."]}}